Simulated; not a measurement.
{"subject": "Segregation of Ru in place of Si to the coincidence interface of C54 TiSi2(001) with Ru(0001)", "series": ["Guests in place of Si at the coincidence interface of C54 TiSi2(001) with Ru(0001), in which the guest changes", "Ru in place of Si at the interfaces of TiSi2 (C54), in which the other material or the faces that meet changes"], "method": "Plane-wave PAW r²SCAN, at a cutoff of 450 eV, with no spin–orbit coupling, zero-point energy or entropy. The periodic cell has 132 sites and one guest for every 0.79 nm² of the interface, 9.5 Å from its images. Its size is fixed, and its second interface, whose atoms are held, is 14.9 Å away across the TiSi2. The learned potential PET-MAD proposed forms at the interface from 35 starts. r²SCAN relaxed 4 of those forms, mostly the likeliest to be lowest. The perfect crystal, in a cell of 96 sites, was searched likewise. Throughout, the perfect crystal included, the guest replaces one Si atom. It may prefer another sort of site, which isn't compared here. A guest beside a vacancy wasn't tried, and a large one may lie lower there. Nor was it tried on the sites of the Ru or inside that, where it may lie lower. Relaxations ran to 0.015 eV/Å, looser than the program's default, on 6 k-points with a Gaussian smearing of 0.25 eV. Each energy is a single point on 31 k-points, at a smearing of 0.15 eV, with a search for lower electronic states, extrapolated to no smearing. In those the program solves a few k-points and interpolates to the rest, which isn't its default, and the search's trials take a coarser mesh. The other cells' meshes are about as dense. The other methods are such single points on r²SCAN's lowest structures, scaled to their own volume of TiSi2: PBEsol (360 eV, lengths × 0.996) and RPBE (360 eV, lengths × 1.0114). Neighbours are an element's atoms up to 1.25 times as far as its nearest. A segregation energy is a form's energy less that of the guest's lowest form in the perfect crystal, so a negative one means that the interface binds it. Whether the guest would dissolve or precipitate isn't tested.", "known_errors": "In our tests on 6 cases at interfaces, twice the area moved the lowest segregation energy by 0.04 eV on average (8% of the mean size, and at most 0.11 eV), and the change in the work of separation by 0.07 eV on average (8% of the mean size, and at most 0.18 eV). Harder searches on other potentials found a form over 0.05 eV lower, in the bulk or at the interface, in none of 20 random cases, and on the faces in 4 of 20. None of those tests had a compound wire or SiO2. ", "lab_check": "Too few measurements could be compared to pass or fail our segregation energies at interfaces. Against the only one, a loosely measured enthalpy at Al's interface with Al₂O₃, r²SCAN bound the guest too weakly, by 57% of the measured size.", "clean_interface": {"method": "r²SCAN", "surface_cells_of_wire_and_partner": [1, 3], "angle_between_their_shortest_lattice_vectors_deg": 29.9, "wire_strain_percent": 0, "partner_principal_strains_percent": [2.0, 1.4], "wire_thickness_A": 14.9, "partner_thickness_A": 8.4, "wire_atoms_in_a_full_layer": 12, "wire_atoms_added_at_the_interface": 0, "wires_outer_layers": [{"atoms": 12, "spacing_from_the_partners_first_layer_A": 1.99}], "pairs_across_the_interface": {"Si-Ru": {"shortest_A": 2.45, "within_3.08_A": {"pairs_per_nm2": 30.5, "mean_A": 2.51}}, "Ti-Ru": {"shortest_A": 2.61, "within_3.67_A": {"pairs_per_nm2": 15.3, "mean_A": 2.63}}}, "work_of_separation_J_m2": 4.92, "work_of_parting_one_layer_within_the_wire_J_m2": 3.43, "found_by": "learned potentials' searches over translations and the number of the wire's formula units, with the lowest forms relaxed in r²SCAN. The orientation and termination were chosen, and the interface was kept sharp."}, "in_the_perfect_crystal": [{"form": "in place of Si", "r²SCAN": {"site_without_the_guest": {"neighbours": "5 Si at a mean 2.66 Å and 5 Ti at a mean 2.67 Å", "Voronoi_volume_A3": 13.9}, "guest_to_neighbours_A": {"Ti": [2.54, 2.55, 2.55, 2.87, 2.88], "Si": [2.55, 2.55, 2.63, 2.63, 2.79, 2.99, 2.99]}, "guest_Voronoi_volume_A3": 13.6, "largest_move_of_the_host_A": 0.17, "guest_Bader_charge_e": -0.93}}], "at_the_interface": [{"form": "in place of Si, 0.9 Å from the plane (the tightest site)", "such_places_per_nm2": 5.09, "r²SCAN": {"site_without_the_guest": {"neighbours": "3 Ru at a mean 2.51 Å, 4 Ti at a mean 2.72 Å and 5 Si at a mean 2.82 Å", "Voronoi_volume_A3": 13.6}, "guest_to_neighbours_A": {"Si": [2.5, 2.6, 2.68, 2.71, 2.85], "Ti": [2.5, 2.67, 2.72, 2.84], "Ru": [2.71, 2.72, 2.73]}, "guest_Voronoi_volume_A3": 13.5, "largest_move_of_the_host_A": 0.17, "guest_Bader_charge_e": -0.73, "segregation_energy_eV": -0.9}}, {"form": "in place of Si, 0.9 Å from the plane", "such_places_per_nm2": 5.09, "r²SCAN": {"site_without_the_guest": {"neighbours": "3 Ru at a mean 2.51 Å, 4 Ti at a mean 2.72 Å and 5 Si at a mean 2.82 Å", "Voronoi_volume_A3": 13.6}, "guest_to_neighbours_A": {"Si": [2.51, 2.63, 2.65, 2.66, 3.11], "Ti": [2.53, 2.68, 2.71, 2.82], "Ru": [2.65, 2.68, 2.75]}, "guest_Voronoi_volume_A3": 13.5, "largest_move_of_the_host_A": 0.16, "guest_Bader_charge_e": -0.72, "segregation_energy_eV": -0.84}}, {"form": "in place of Si, 3.2 Å from the plane", "such_places_per_nm2": 5.09, "r²SCAN": {"site_without_the_guest": {"neighbours": "5 Ti at a mean 2.66 Å and 5 Si at a mean 2.68 Å", "Voronoi_volume_A3": 14.1}, "guest_off_that_site_A": 0.57, "guest_to_neighbours_A": {"Si": [2.41, 2.42, 2.65, 2.69, 2.85], "Ti": [2.5, 2.62, 2.64, 2.93]}, "guest_Voronoi_volume_A3": 14.1, "largest_move_of_the_host_A": 0.25, "guest_Bader_charge_e": -1.03, "segregation_energy_eV": -0.52}}, {"form": "in place of Si, 3.2 Å from the plane (the roomiest site)", "such_places_per_nm2": 5.09, "r²SCAN": {"site_without_the_guest": {"neighbours": "5 Si at a mean 2.69 Å and 5 Ti at a mean 2.66 Å", "Voronoi_volume_A3": 14.1}, "guest_off_that_site_A": 0.33, "guest_to_neighbours_A": {"Ti": [2.47, 2.58, 2.63, 2.84, 2.92], "Si": [2.57, 2.6, 2.61, 2.67, 2.7, 2.89, 3.11]}, "guest_Voronoi_volume_A3": 13.7, "largest_move_of_the_host_A": 0.26, "guest_Bader_charge_e": -0.95, "segregation_energy_eV": -0.3}}], "lowest_form": {"segregation_energy_eV": {"r²SCAN": -0.9, "PBEsol": -0.93, "RPBE": -0.83}, "agreement": "The methods agree on the sign. In r²SCAN, PBEsol and RPBE the interface binds the guest. They span 0.10 eV, or 11% of the largest."}, "cohesion": {"method": "The cell is parted between its two materials by 13 Å of vacuum, with a dipole correction, and relaxed. The change in the work of separation is the guest's energy on the faces less that in its lowest form at the interface (Rice and Wang's measure), so a positive one strengthens it and a negative one embrittles it. This is ideal brittle parting, with no plasticity, and it matters only as far as the guest gathers there. r²SCAN relaxed 8 of the potential's forms on the faces. The two materials stay joined at the cell's second interface.", "lab_check": "This sort missed its lab check, of the sign of a guest's effect on adhesion. With the guest in the lowest form that counted on either face, r²SCAN (in some cases r²SCAN+rVV10) had the right sign in 12 of 13 cases where it lowers a measured adhesion, and in 6 of 11 where it raises one (3 of 11 before we found values on oxides' faces unsound, and stopped counting them). With the guest kept on the wire's face those were 9 of 13 and 9 of 11. Most of the measurements are loose, and a bare face can be far more reactive than a real one.", "with_the_guest_on_the_face_of_the_wire": {"form": "in place of Si, in the outermost plane of the face of TiSi2", "r²SCAN": {"site_without_the_guest": {"neighbours": "4 Si at a mean 2.68 Å and 4 Ti at a mean 2.71 Å"}, "guest_to_neighbours_A": {"Ti": [2.48, 2.69, 2.72, 2.87], "Si": [2.52, 2.52, 2.54, 2.59]}, "largest_move_of_the_host_A": 0.45, "guest_Bader_charge_e": -0.88, "change_in_work_function_eV": 0.11, "segregation_energy_eV": -1.97}, "change_in_work_of_separation_eV_per_guest": {"r²SCAN": -1.07, "PBEsol": -0.94, "RPBE": -1.06}}, "with_the_guest_on_the_face_of_the_other_material": {"form": "1.6 Å beyond the outermost plane of the face of Ru, with one Si site left empty on the other face", "r²SCAN": {"site_without_the_guest": {"neighbours": "3 Si at a mean 2.55 Å and 4 Ti at a mean 2.71 Å"}, "guest_to_neighbours_A": {"Ru": [2.36, 2.36, 2.36]}, "largest_move_of_the_host_A": 1.32, "guest_Bader_charge_e": -0.08, "change_in_work_function_eV": -0.42}}, "notes_on_the_results": {"doubts": ["The clean TiSi2 parts more easily within itself, so this isn't where the joint would break, and its own atoms may also gain by staying on the other face."]}}, "structure": {"about": "The lowest form at the interface, relaxed in r²SCAN, in Å, from the guest outwards. The interface is normal to z.", "cell": [[9.515, 0.0, 0.0], [4.715, 8.265, 0.0], [-1.969, -2.081, 23.231]], "atoms": "Ru 0.00 0.00 0.00; Si 0.32 1.36 -2.07; Ti 0.31 -1.39 -2.06; Si -2.20 1.36 0.28; Ti -2.27 -1.39 0.09; Si 0.13 -2.66 0.25; Ru -0.72 1.32 2.26; Si 2.36 1.33 0.20; Ru 1.62 -0.05 2.19; Ti 0.12 2.72 0.06; Ru -0.70 -1.41 2.23; Ti 2.49 -1.35 0.07; Si -2.03 0.03 -1.99; Si 2.70 0.07 -2.04; Ru -3.10 -0.05 2.16; Ru 1.63 2.69 2.20; Ru 1.69 -2.82 2.12; Ti -2.14 2.76 -1.98; Si -2.14 -2.80 -2.03; Si -0.93 -0.68 -4.16; Ru 0.08 -0.07 4.33; Ti 2.66 2.78 -2.00; Si 2.63 -2.80 -2.02; Ti 1.47 0.70 -4.19; Si -4.60 -0.05 0.23; Si 0.28 4.17 -2.01; Si -2.22 4.07 0.24; Ru -3.12 2.70 2.21; Ru -3.08 -2.82 2.12; Ru 4.02 1.31 2.09; Si -0.88 2.10 -4.15; Ru -0.69 -4.19 2.15; Si 2.52 4.06 0.23; Si 1.54 -2.03 -4.19; Ru -2.30 -1.44 4.27; Ru -2.32 1.33 4.31; Ti -4.46 -1.36 -1.99; Ru 0.07 2.71 4.31; Ru 2.45 1.31 4.29; Ru 0.10 -2.81 4.30; Ru 2.46 -1.44 4.29; Ti -3.27 0.71 -4.14; Si -4.65 -2.74 0.22; Ti -0.89 -3.42 -4.15; Si 4.99 1.35 -2.03; Si 1.42 3.43 -4.15; Ti 4.88 2.75 0.08; Si -3.24 -2.01 -4.15; Si 3.83 -0.70 -4.15; Si 3.88 2.11 -4.16; Ru -5.48 -1.44 2.21; Ru -4.68 -0.06 4.30; Ti -0.93 0.71 -6.29; Ru -2.28 -4.20 4.30; Si 1.43 -0.69 -6.30; Ru -0.71 1.32 6.38; Ru 1.67 -0.06 6.37; Ru -0.71 -1.45 6.40; Si -0.88 -2.03 -6.29; Si 1.48 2.11 -6.30; Si 5.03 4.19 -1.99; Ru -4.66 -2.81 4.30; Ru 4.81 2.69 4.27; Ru -3.09 -0.07 6.37; Ru 1.66 2.69 6.39; Si -3.33 -0.68 -6.28; Ru 1.69 -2.82 6.37; Ru -5.44 -4.19 2.18; Si -0.97 3.45 -6.28; Ti 1.47 -3.43 -6.29; Si -3.28 2.10 -6.28; Ti 3.83 0.71 -6.29; Ru -3.07 -2.82 6.36; Ru -3.12 2.69 6.40; Ru -0.69 -4.20 6.37; Ru 4.05 1.32 6.37; Ti -5.65 -3.43 -4.15; Ti -3.29 -3.42 -6.28; Si 3.79 3.45 -6.28; Si 6.17 3.44 -4.14; Si 0.31 0.05 -8.42; Ru 0.08 -0.08 8.46; Ru -5.47 -1.44 6.39; Si -5.64 -2.03 -6.29; Ti -2.11 -1.35 -8.41; Si -2.16 1.39 -8.42; Si 0.24 -2.74 -8.42; Ti 0.25 2.79 -8.42; Ru -2.30 1.32 8.51; Si 2.60 1.39 -8.42; Ti 2.66 -1.35 -8.42; Ru 2.46 1.32 8.51; Ru -2.27 -1.44 8.54; Ru 0.10 -2.81 8.51; Ru 0.08 2.69 8.54; Ru 2.48 -1.44 8.54; Ru -7.04 -4.19 4.30; Ru -5.45 -4.19 6.37; Si -2.09 4.18 -8.41; Ru -4.68 -0.08 8.46; Ru -2.28 -4.21 8.46; Si 2.66 4.18 -8.42; Si 5.07 0.05 -8.42; Si -4.52 -2.74 -8.42; Ru -4.65 -2.81 8.51; Ti 5.01 2.78 -8.41; Ru 4.84 2.69 8.54; Si -0.61 1.30 10.44; Si 1.73 0.00 10.44; Si 0.18 1.41 -10.53; Ti 0.25 -1.34 -10.58; Ti -0.60 -1.43 10.61; Si -2.09 0.04 -10.55; Si -3.03 0.00 10.44; Si 2.67 0.04 -10.55; Si 1.79 -2.83 10.44; Ti 1.76 2.70 10.61; Si -2.18 -2.73 -10.53; Ti -2.15 2.79 -10.58; Si 2.58 -2.73 -10.53; Si -2.97 -2.83 10.44; Si -0.63 -4.13 10.44; Ti 2.60 2.79 -10.58; Si 4.15 1.30 10.44; Si 0.27 4.17 -10.55; Ti -3.00 2.70 10.61; Ti -4.51 -1.34 -10.58; Si 4.94 1.41 -10.53; Ru -7.04 -4.21 8.46; Ti -5.36 -1.43 10.61; Si 5.03 4.17 -10.55; Si -5.38 -4.13 10.44"}, "run_times": ["relaxations with the learned potential PET-MAD, which propose the guest's sites, 3 runs (96 to 132 atoms): 95 to 248 s each on 16 vCPUs (AMD EPYC).", "r²SCAN relaxation, 22 runs (96 to 132 atoms): 79 to 1,423 s each on 8 vCPUs (AMD EPYC, AMD EPYC 9755, Intel Xeon).", "r²SCAN single point, with a search for lower electronic states, in the DFT code, 2 runs (96 atoms): 330 to 475 s each on 8 vCPUs (AMD EPYC, Intel Xeon).", "PBEsol stresses of the perfect crystal, for its lattice, in the DFT code (6 atoms): 76 s on 16 vCPUs (AMD EPYC).", "PBEsol single point, with a search for lower electronic states, in the DFT code, 2 runs (96 atoms): 216 to 245 s each on 8 vCPUs (AMD EPYC).", "RPBE stresses of the perfect crystal, for its lattice, in the DFT code (6 atoms): 59 s on 16 vCPUs (AMD EPYC).", "RPBE single point, with a search for lower electronic states, in the DFT code, 2 runs (96 atoms): 179 to 201 s each on 8 vCPUs (AMD EPYC).", "r²SCAN single point, with a search for lower electronic states, in the DFT code, 5 runs (132 atoms): 645 to 973 s each on 16 vCPUs (AMD EPYC, Intel Xeon, Intel Xeon 6975P-C).", "PBEsol single point, with a search for lower electronic states, in the DFT code, 3 runs (132 atoms): 20 to 30 s each on one H100.", "PBEsol single point, with a search for lower electronic states, in the DFT code, 2 runs (132 atoms): 18 to 25 s each on one H200.", "RPBE single point, with a search for lower electronic states, in the DFT code, 3 runs (132 atoms): 18 to 35 s each on one H100.", "RPBE single point, with a search for lower electronic states, in the DFT code (132 atoms): 291 s on 16 vCPUs (AMD EPYC).", "r²SCAN single point, with a search for lower electronic states, in the DFT code (132 atoms): 56 s on one H200.", "r²SCAN single point, with a search for lower electronic states, in the DFT code, 2 runs (132 atoms): 62 to 101 s each on one H100.", "RPBE single point, with a search for lower electronic states, in the DFT code (132 atoms): 22 s on one H200."]}